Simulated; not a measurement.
{"formula": "Ni3In", "space_group": "P6_3/mmc", "property": "orbital make-up of the electronic states", "method": {"name": "r²SCAN, with Löwdin's projections of the states", "program": "our DFT code", "known_error": "In our tests on 61 crystals, our DFT code and VASP agreed within 0.05 eV on a centre and 1 point on a share nine times in ten, but another choice of orbitals often changes a share by 10 to 60% of itself, and typically moves a centre by 0.1 eV, or by 0.3 for an early metal's d and 0.7 for a metal's p."}, "notes": ["Our DFT code projects the states on free atoms' orbitals, made orthogonal by Löwdin's method, and our own script averages over energy, so counts and shares are approximate.", "A shell's centre is the mean energy of the middle 80% of its filled states, over all its element's atoms, and its marks are the means around their 10% and 90% points. Its count includes its share of the bonds, so a formally empty shell has one too.", "Energies are from the Fermi level, and states are counted down to −12 eV, or −17 for In 5s and In 5p. A shell may have gaps between its marks, so its centre is a mean and needn't be a level. Weight in a distant band can pull a mark far out, and the centre too.", "Densities of states are of both spins, and are converged to about 5%, except beside narrow peaks and in dips. Those at the Fermi level are averaged over about 0.1 eV, so beside a steep edge they take in its tail.", "The rest of the states lies in shells that aren't named, such as most elements' outer s, or in no orbital, as between the atoms. Most metals' empty p shells aren't projected on, so their neighbours' counts and shares take in part of that weight.", "These states are calculated without spin–orbit coupling, which would split In 5p."], "caution": "The crystal's structure or ground state is in some doubt; see the notes after the results.", "values": {"filled_shells": {"Ni 3d": {"electrons_per_atom": 8.9, "centre_eV": -1.74, "lower_mark_eV": -3.4, "upper_mark_eV": -0.6}, "In 5s": {"electrons_per_atom": 1.3, "centre_eV": -6.52, "lower_mark_eV": -9.0, "upper_mark_eV": -2.5}, "In 5p": {"electrons_per_atom": 2.5, "centre_eV": -3.78, "lower_mark_eV": -7.2, "upper_mark_eV": -1.3}}, "states_at_the_fermi_level_per_eV_per_atom": 0.65, "mean_states_per_eV_per_atom_in_ranges_from_the_fermi_level": {"−1.5 to 0 eV": 2.13, "−0.3 to 0 eV": 0.99, "0 to 0.3 eV": 0.5, "0 to 1.5 eV": 0.46}, "shares_at_the_fermi_level_percent": {"Ni 3d": 84, "In 5p": 7, "In 5s": 2, "the rest": 7}, "states_at_the_fermi_level_per_eV_per_atom_of_its_element": {"Ni 3d": 0.73, "In 5s": 0.048, "In 5p": 0.17}}, "structure": {"cell": {"a": 5.298, "c": 4.176}, "sites": [["Ni", "6h", 0.844, 0.688, 0.25], ["In", "2c", "1/3", "2/3", 0.25]], "relaxed_in": "r²SCAN", "starting_structure": "a calculated one from the Materials Project"}, "ground_state": {"method": "r²SCAN", "program": "our DFT code", "energy_above_hull_meV_per_atom": 51, "magnetic_order": "antiferromagnetic"}, "notes_on_the_results": {"notes": ["Within 1.5 eV of the Fermi level the density of states, per eV and atom and averaged over about 0.1 eV, is highest (3.51) at −1.05 eV. It stays above half of that from −1.33 to −0.58 eV. Within 1.5 eV of the Fermi level it is lowest (0.33) at the upper end of that range.", "The remaining notes are on the crystal's structure and ground state.", "DFT often gives a metal weak moments that the real one lacks, so this one's may not be real.", "In its magnetic order, a distortion strains the crystal by up to 0.3% and shifts atoms by up to 0.01 Å, which is averaged out in the structure that is given."]}, "run_times": {"this_property": ["Our DFT code, r²SCAN single point with density of states (16 atoms, 252 k-points, 1,456-point k-mesh for the density of states, spin-polarised): 42 s on 16 vCPUs (AMD EPYC)."]}}